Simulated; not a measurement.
{"formula": "MgPtAg2", "space_group": "P4/mmm", "property": "relaxed structure and formation energy", "method": {"name": "r²SCAN", "program": "our DFT code", "known_error": "On alloys and other crystals with few anions or none in our tests, it missed measured formation enthalpies by 0.05 eV per atom and volumes by 1.5% on average. Its competing phases and elements may have used any of our builds. Put on one zero, their energies agreed within 0.13 meV per atom in nine of ten, but about one magnetic run in fifty ended in another state."}, "notes": ["A learned potential took the relaxation's first steps, and DFT finished it. No distortion of lower symmetry was looked for, except any that an order of spins or orbitals brings, so the crystal may be unstable against one.", "The values with spin–orbit coupling rest on a further run, with no atom moved. All the others leave it out. In our tests on six compounds, our DFT code and VASP differed by 0.01 eV per atom on average in the coupling's effect on the formation energy.", "The hull is built from a list of measured and predicted phases of these elements, in the same method. Most of those were relaxed by a learned potential and then loosely by DFT, which in a few left the potential's cell as it was.", "In our tests the cohesive energies of 22 transition metals missed by 0.4 eV per atom on average, and a compound carries its elements' errors in proportion.", "The states at the Fermi level are averaged over about 0.1 eV.", "The formation energy is relative to hcp Mg, fcc Pt and fcc Ag.", "Our list of phases has no other structure of this formula, so none was compared."], "values": {"formation_energy_eV_per_atom": -0.348, "energy_above_hull_meV_per_atom": 108, "cohesive_energy_eV_per_atom": 3.63, "band_gap_eV": 0.0, "states_at_fermi_level_per_eV_per_atom": 0.24, "unenhanced_sommerfeld_coefficient_mJ_per_K2_per_mol_of_atoms": 0.56, "density_g_per_cm3": 11.03, "volume_Å3_per_atom": 16.37, "magnetic_order": "none", "formation_energy_with_spin_orbit_eV_per_atom": -0.328, "band_gap_with_spin_orbit_eV": 0.0, "states_at_fermi_level_with_spin_orbit_per_eV_per_atom": 0.24, "dimensions_of_bonding": 3, "is_polar": false, "nearest_neighbours_Å": {"Ag–Ag": 2.8, "Mg–Pt": 2.8}, "neighbours": {"Mg": "4 Pt at 2.80 Å and 8 Ag at 2.88 Å [cuboctahedron]", "Pt": "4 Mg at 2.80 Å and 8 Ag at 2.88 Å [cuboctahedron]", "Ag": "4 Ag at 2.80 Å, 4 Mg at 2.88 Å and 4 Pt at 2.88 Å [cuboctahedron]"}, "shortest_distances_of_other_pairs_Å": {"Mg–Mg": 3.96, "Pt–Pt": 3.96}, "lowest_mixture_of_other_formulas": [{"formula": "MgPt", "space_group": "P4/mmm", "share_of_atoms": 0.5, "formation_energy_eV_per_atom": -0.912, "structure_is_by_analogy": true}, {"formula": "Ag", "share_of_atoms": 0.5}], "energy_above_that_mixture_meV_per_atom": 108}, "structure": {"cell": {"a": 3.958, "c": 4.181}, "sites": [["Mg", "1a", 0, 0, 0], ["Pt", "1c", 0.5, 0.5, 0], ["Ag", "2e", 0, 0.5, 0.5]], "relaxed_in": "r²SCAN", "before_relaxation": {"source": "a calculated one from the Alexandria database", "space_group": "P4/mmm", "cell": {"a": 4.009, "c": 4.197}, "sites": [["Mg", "1a", 0, 0, 0], ["Pt", "1c", 0.5, 0.5, 0], ["Ag", "2e", 0, 0.5, 0.5]]}}, "notes_on_the_results": {"notes": ["No lower state came from starting with parallel spins."]}, "run_times": {"relaxation_and_ground_state": ["The learned potential PET-MAD, first guess at the structure, which DFT may not use (4 atoms): 11 s on 4 vCPUs (AMD EPYC).", "Our DFT code, r²SCAN single point, 4 runs (4 atoms): from 4 s (128 k-points, spin-polarised) to 9 s (490 k-points, spin-polarised, light settings) on 4 vCPUs, summing to 23 s.", "Our DFT code, r²SCAN relaxation (4 atoms, 588 k-points, 6 steps): 20 s on 4 vCPUs (Intel Xeon).", "Our DFT code, r²SCAN relaxation (4 atoms, 3,168 k-points, 5 steps): 9 s on 16 vCPUs (AMD EPYC).", "Our DFT code, r²SCAN single point with band energies (4 atoms, 686 k-points, bands at 292 k-points): 7 s on 4 vCPUs (AMD EPYC).", "Our DFT code, r²SCAN single point with density of states (4 atoms, 2,662 k-points): 17 s on 4 vCPUs (Intel Xeon).", "Our DFT code, r²SCAN+SOC single point with density of states (4 atoms, 2,662 k-points): 19 s on 16 vCPUs (AMD EPYC).", "Together these used 13 vCPU-minutes."]}}